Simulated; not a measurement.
{"formula": "AgAlTe2", "space_group": "I-42d", "property": "lattice thermal conductivity", "of": {"temperature_K": 600}, "method": {"name": "the phonons' Boltzmann equation with three-phonon, four-phonon and isotope scattering, and wave-like tunnelling between branches, on forces from r²SCAN+rVV10", "program": "The DFT code, phono3py 4.13 and FourPhonon 1.3, with our own scripts for the force constants", "known_error": "In our tests near 300 K, some in PBEsol, crystals that were too anharmonic for this method or had imaginary modes came out at 0.3 to 4 times the measured value."}, "notes": ["Wavevectors q are in the reciprocal axes of the conventional cell.", "The values leave out spin–orbit coupling.", "The remaining notes are on the crystal's structure and ground state.", "r²SCAN+rVV10 puts Cu's and Ag's filled d levels too high, so such a compound's gap is typically 0.6 to 1.1 eV too narrow, and can close.", "With spin–orbit coupling a gap in r²SCAN+rVV10 is usually too narrow, so it needn't be nearer the real one than the gap without."], "caution": "Some of these results are doubtful; see the notes after them.", "values": {"conductivity_W_per_m_K": null}, "structure": {"cell": {"a": 6.346, "c": 12.017}, "sites": [["Ag", "4a", 0, 0, 0], ["Al", "4b", 0, 0, 0.5], ["Te", "8d", 0.2708, 0.25, 0.125]], "relaxed_in": "r²SCAN+rVV10", "starting_structure": "a measured one from the Crystallography Open Database"}, "ground_state": {"method": "r²SCAN+rVV10", "program": "dft", "energy_above_hull_meV_per_atom": 0, "magnetic_order": "none"}, "notes_on_the_results": {"notes": ["The conductivity isn't settled at 600 K, since in displacements as large as thermal motion's the cubic forces are 31.1% of the harmonic ones, and we trust this perturbation theory only up to 30%. The fitted force constants give no imaginary phonon.", "The solution itself came to 0.68 W/(m K), as a mean over directions. That and the figures below may be far off, and count as no values. In our tests, crystals that were too anharmonic mostly came out at 0.4 to 0.9 times their measured conductivities, but CuI at 4 times. The force constants were fitted to the forces in 140 randomly displaced supercells, with Born charges found by perturbation theory with r²SCAN.", "By direction, the solution came to 0.70 W/(m K) in the plane of a and b, and 0.65 along c.", "The heat capacity is 1.35 MJ/(m³ K). In displacements as large as classical thermal motion's, the cubic forces are 31% of the harmonic ones. The strongest bonds set that figure, which says little of a loosely held atom. Over all the modes, most of which carry little heat, the phonons' widths are on average 6.9% of their frequencies, and would be 4.0% without four-phonon scattering. Four-phonon collisions make 38% of the scattering of those that carry the heat.", "Half of the heat is carried by phonons below 20 cm⁻¹, and nine tenths below 83, in a spectrum that reaches 335 and whose widest gap runs from 149 to 286. Half is carried by free paths of over 17 nm, in modes that hold 0.52% of the heat capacity. Half is carried by phonons that are faster than 1.6 km/s, and half by those that live longer than 13 ps. These medians follow whichever modes still carry the heat, so more scattering can raise them.", "By frequency, in steps of 20 cm⁻¹ from zero, the shares of the heat are 50, 22, 11, 5, 6 and 2%, with 4% above 120. By branch, counted from the lowest at each wavevector, the first 6 carry 33, 24, 10, 3, 9 and 3%, and the other 18 together 17%.", "These are the 8 modes with the largest shares of the heat on this mesh of 1,210 wavevectors, each with its number of equivalent wavevectors, its frequency, speed and lifetime, and their joint share: branch 1 at q = (1/11, 0, 0), ×4, 9 cm⁻¹, 1.8 km/s, 120 ps, 6.7%; branch 2 at q = (1/11, 0, 0), ×4, 10 cm⁻¹, 1.9 km/s, 79 ps, 5.1%; branch 1 at q = (1/11, 0, 1/5), ×8, 10 cm⁻¹, 1.3 km/s, 78 ps, 4.5%; branch 3 at q = (0, 0, 1/5), ×2, 18 cm⁻¹, 3.2 km/s, 30 ps, 3.3%; branch 2 at q = (1/11, 0, 1/5), ×8, 15 cm⁻¹, 1.9 km/s, 27 ps, 3.1%; branch 3 at q = (1/11, 0, 0), ×4, 17 cm⁻¹, 3.5 km/s, 14 ps, 3.0%; branch 1 at q = (1/11, 1/11, 1/5), ×8, 13 cm⁻¹, 1.4 km/s, 50 ps, 2.8%; branch 1 at q = (1/11, 1/11, 0), ×4, 10 cm⁻¹, 1.4 km/s, 83 ps, 2.5%. The modes nearest Γ also stand for the longer waves that the mesh misses, so their shares, and those of the lowest frequencies, depend on the mesh. The four-phonon rates are sampled at random, so the lifetime and share of a mode that is scattered mostly that way can be far off.", "It would be 65% higher without four-phonon scattering, the same with one isotope of each element, and the same by relaxation times, which treat every collision as resisting the flow. Tunnelling between modes gives 18% of it, or 0.12 W/(m K), which is left out of the shares of the heat above. Tunnelling isn't calculated again for any figure in grains, with one isotope or without four-phonon scattering. Our own correction for the longest sound waves, which phono3py's mesh samples poorly, gives 13% of the conductivity. In grains of 100 nm, whose walls scatter every phonon, it is 0.53 W/(m K), or 78% as much.", "At 600 K its phonons are strongly damped. Heat then also shifts their frequencies, which is left out, and can change the value by a third or more.", "A separate calculation of its harmonic spectrum, by frozen waves, found no imaginary mode at its own wavevectors."]}, "run_times": {"this_property": ["Drawing of randomly displaced supercells: 1 s on 4 vCPUs (Intel Xeon).", "r²SCAN+rVV10 single point, 128 runs: from 11 s (24 atoms, 12 k-points) to 88 s (40 atoms, 16 k-points) on 16 vCPUs, summing to 77 min.", "r²SCAN+rVV10 single point, 16 runs (24 atoms, 9 k-points): 33 to 39 s each on 4 vCPUs (AMD EPYC), summing to 9.7 min.", "r²SCAN DFPT permittivity and Born charges with their ground state (8 atoms, 75 k-points, 768-point k-mesh for the field's response in a reduced basis): 4.2 min on 16 vCPUs (AMD EPYC).", "phono3py and FourPhonon, phonon Boltzmann transport with three-phonon scattering and randomly sampled four-phonon processes, after a fit of force constants to given forces (8 atoms, 1,210 three-phonon q-points): 2.7 min on 16 vCPUs (AMD EPYC).", "Together these used 23 vCPU-hours."]}}